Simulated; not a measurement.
{"formula": "La3ScAl2O9", "space_group": "P-3m1", "property": "spin–orbit splittings at the band edges", "method": {"name": "r²SCAN with spin–orbit coupling", "program": "dft", "known_error": "In our tests on 11 semiconductors with no atom heavier than tellurium, r²SCAN's split-off energies were typically 5% under the measured ones (in Carrier and Wei, arXiv:cond-mat/0403409), while its gaps are usually too narrow, and its spin splittings have had only one test against measurement (Sakano et al., arXiv:1205.3005)."}, "notes": ["The bands, and so the gap, were made self-consistent with spin–orbit coupling, with no atom moved.", "The crystal has an inversion, which with time reversal keeps every level twofold, so no band's spins are split.", "The remaining notes are on the crystal's structure and ground state.", "The gap in r²SCAN is typically 20 to 30% too narrow, by our tests."], "values": {"r²SCAN_gap_without_the_coupling_eV": 3.78, "r²SCAN_gap_with_the_coupling_eV": 3.77, "valence_top_at": "A", "conduction_bottom_at": "Γ", "valence_spin_splitting_meV": 0, "valence_spin_splitting_coefficient_α_eV_Å": 0, "conduction_spin_splitting_meV": 0, "conduction_spin_splitting_coefficient_α_eV_Å": 0}, "structure": {"cell": {"a": 5.464, "c": 6.724}, "sites": [["La", "1a", 0, 0, 0], ["La", "2d", "1/3", "2/3", 0.325], ["Sc", "1b", 0, 0, 0.5], ["Al", "2d", "1/3", "2/3", 0.8386], ["O", "3e", 0.5, 0, 0], ["O", "6i", 0.173, 0.827, 0.6782]], "relaxed_in": "r²SCAN", "starting_structure": "a calculated one from the Alexandria database"}, "ground_state": {"method": "r²SCAN", "program": "dft", "energy_above_hull_meV_per_atom": 51, "magnetic_order": "none"}, "notes_on_the_results": {"notes": ["Without the coupling, neither edge is a threefold level that lies clear of the other bands, so no split-off energy is given."]}, "run_times": {"this_property": ["r²SCAN+SOC single point with band energies (15 atoms, 72 k-points, with a search for the band edges over many further k-points): 9 s on 16 vCPUs (AMD EPYC)."]}}